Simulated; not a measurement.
{"formula": "MgZn4Se5", "space_group": "P3m1", "property": "point defect", "of": {"defect": "Se vacancy", "site": ["Se", "1a", 0, 0, 0.1271]}, "method": {"name": "HSE06 supercell at one k-point, with the atoms held where r²SCAN left them after a search in PBEsol, and corrected for its size", "program": "VASP 6.6.1, with our DFT code for the band gap and the permittivities, and pydefect 0.10.1 for the correction", "known_error": "Seven anion vacancies' levels were 0.5 eV from measured ones on average."}, "notes": ["Only the nearest neighbours are listed, so longer bonds may be left out.", "The remaining notes are on the crystal's structure and ground state.", "The gap in r²SCAN is typically 20 to 30% too narrow, by our tests."], "caution": "Some of these results are doubtful; see the notes after them.", "structure": {"cell": {"a": 4.038, "c": 33.209}, "sites": [["Mg", "1a", 0, 0, 0], ["Mg", "1a", 0, 0, 0.2048], ["Zn", "1a", 0, 0, 0.4056], ["Zn", "1a", 0, 0, 0.6024], ["Zn", "1a", 0, 0, 0.7991], ["Zn", "1b", "1/3", "2/3", 0.1023], ["Zn", "1b", "1/3", "2/3", 0.3072], ["Zn", "1b", "1/3", "2/3", 0.504], ["Zn", "1b", "1/3", "2/3", 0.7008], ["Zn", "1b", "1/3", "2/3", 0.8974], ["Se", "1a", 0, 0, 0.1271], ["Se", "1a", 0, 0, 0.3315], ["Se", "1a", 0, 0, 0.5283], ["Se", "1a", 0, 0, 0.7251], ["Se", "1a", 0, 0, 0.9222], ["Se", "1b", "1/3", "2/3", 0.0285], ["Se", "1b", "1/3", "2/3", 0.2334], ["Se", "1b", "1/3", "2/3", 0.4299], ["Se", "1b", "1/3", "2/3", 0.6267], ["Se", "1b", "1/3", "2/3", 0.8234]], "relaxed_in": "r²SCAN", "starting_structure": "a calculated one from the Alexandria database"}, "values": {"host_band_gap_eV": 2.51, "stable_charges": null, "transition_levels": [{"charges": "+2/0", "above_valence_band_eV": null, "below_conduction_band_eV": null}]}, "ground_state": {"method": "r²SCAN", "program": "our DFT code", "energy_above_hull_meV_per_atom": 14, "magnetic_order": "none"}, "notes_on_the_results": {"notes": ["Charges from +2 to 0 were calculated, in a supercell of 180 atoms whose images lie 12.1 Å apart. There, at one mean-value k-point, away from Γ, VASP relaxed ten defect structures with PBEsol, and then, with r²SCAN, the best at each charge that the defect held. A relaxation stops, often at its first step in the second functional, once it is predicted to gain under 4 meV more in the first or 8 meV in the second, and that gain is counted. One that runs out of steps may have up to 50 meV left. The size correction (after Kumagai and Oba) uses a static permittivity taken as 8.8 to 8.9 by axis. In our DFT code's perturbation theory with r²SCAN a polar vibration is too near zero in frequency to fix the permittivity, and that vibration is taken as real and very soft. Of three sites it is on the one that is lowest at a charge of +2, by 0.05 and 0.13 eV in PBEsol. Its other charges were started only there, and on another site its levels may differ. Of the ten sites that Se has, only three were calculated.", "VASP then ran HSE06 on two of the defect's structures and on the perfect cell, with the atoms held. Those are the states that were stable in r²SCAN or might become so, and the hybrid hasn't tested any other charge. The valence-band top is the perfect cell's highest level, moved by r²SCAN's step from its k-point to the true top, and the gap of 2.5 eV is HSE06's by our DFT code.", "As the Fermi level rises through the gap, the defect's charge seems to go from +2 to 0. (+2/0) isn't settled: at a charge of +1, the search for a trapped electron found only one that has at most a quarter of its orbital on any one atom, and whose depth this method can't give. Such a carrier can still be a small polaron that one atom shares with its neighbours. By r²SCAN or r²SCAN+rVV10, with the self-interaction taken out, most that we examined had over two thirds of their orbital on seven atoms. Whatever that state's energy, the charges +2 and 0 cross 1.53 eV above the valence-band top and 0.98 eV below the conduction-band bottom. The charge of 0 may not be stable at all, since the state at a charge of +1 may lie lower. No negative state was found to be stable in the gap.", "Counting from the valence-band top, the study from r²SCAN's energies, in the same gap, has (+2/0) unsettled at 1.51 eV. Not all of that study's levels are settled.", "At a charge of +2, one Mg atom nearby moves 1.4 Å away from the site, and then has 4 Se at 2.44 to 2.72 Å. At a charge of 0, its 3 nearest Zn (at first 2.47 Å away) move by up to 0.6 Å outwards and 0.6 Å inwards, and its nearest Mg (at first 2.58 Å away) moves about 0.4 Å inwards.", "No run was made at a negative charge, since the search stops where PBEsol shows no level of the defect's own for more electrons, so such a state isn't ruled out.", "HSE06 often makes so wide a gap too narrow, by a few tenths of an eV or, in the widest, by over 2 eV, so levels may lie further from one edge or both than is given, and one just inside the true gap may be missed."]}, "run_times": {"this_property": ["Our DFT code, r²SCAN single point (20 atoms, 36 k-points): 57 s on 4 vCPUs (AMD EPYC 7R43).", "Our DFT code, HSE06 single point (20 atoms, 36 k-points): 2.8 min on 16 vCPUs (AMD EPYC).", "Our DFT code, r²SCAN single point with band energies (20 atoms, 49 k-points, bands at 4 k-points): 25 s on 4 vCPUs (AMD EPYC).", "Our DFT code, r²SCAN DFPT Γ-point phonons, permittivity and Born charges with their ground state (20 atoms, 49 k-points, further k-points of its own for the field's response): 3.8 min on 16 vCPUs (AMD EPYC).", "pydefect, finite-size charge corrections, 15 runs: 2 to 10 s each on 4 vCPUs, summing to 58 s.", "Its runs, timed or not, include those on the perfect crystal, and the semilocal search for the defect's structures."]}}